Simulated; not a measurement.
{"formula": "CuPd3O8", "space_group": "C2/m", "property": "relaxed structure and formation energy", "method": {"name": "r²SCAN+rVV10", "program": "dft", "known_error": "On layered crystals in our tests, it missed measured formation enthalpies by 0.08 eV per atom and volumes by 1.9% on average. Its competing phases and elements may have used any of our builds. Put on one zero, their energies agreed within 0.13 meV per atom in nine of ten, but about one magnetic run in fifty ended in another state."}, "notes": ["A learned potential took the relaxation's first steps, and DFT finished it. No distortion of lower symmetry was looked for, except any that an order of spins or orbitals brings, so the crystal may be unstable against one.", "The hull is built from a list of measured and predicted phases of these elements, in the same method. Most of those were relaxed by a learned potential and then loosely by DFT, which in a few left the potential's cell as it was.", "In our tests the cohesive energies of 22 transition metals missed by 0.4 eV per atom on average, and a compound carries its elements' errors in proportion.", "A label such as Pd1 counts that element's sites, in the structure's order.", "The formation energy is relative to fcc Cu, fcc Pd (ferromagnetic in r²SCAN+rVV10, unlike the real metal; the moments lower that metal by about 10 meV per Pd atom) and O₂ molecules.", "Our list of phases has no other structure of this formula, so none was compared.", "r²SCAN binds monovalent Cu in oxides too weakly against divalent Cu and the metal, by about 0.1 eV for each Cu atom in our test against measurement. So it makes Cu₂O unstable against CuO and Cu, though the real one is stable.", "Its gap is called direct or indirect in the zone of the magnetic cell, which is twice as large as the crystal's primitive cell and folds its bands.", "Without a U, the gap in r²SCAN+rVV10 of a compound with moments on an open d shell can be several times too narrow.", "r²SCAN+rVV10 can choose the wrong magnetic order, or give one to a crystal that really has none."], "structure": {"cell": {"a": 9.162, "b": 5.986, "c": 5.499, "beta": 118.03}, "sites": [["Cu", "2a", 0, 0, 0], ["Pd", "2b", 0, 0.5, 0], ["Pd", "4f", 0.25, 0.25, 0.5], ["O", "4i", 0.2534, 0, 0.2646], ["O", "4i", 0.2568, 0, 0.7455], ["O", "8j", 0.0091, 0.2369, 0.2352]], "relaxed_in": "r²SCAN+rVV10", "before_relaxation": {"source": "a calculated one from the Alexandria database", "space_group": "R-3m", "cell": {"a": 6.139, "c": 14.258}, "sites": [["Cu", "3a", 0, 0, 0], ["Pd", "9e", 0.5, 0, 0], ["O", "6c", 0, 0, 0.2632], ["O", "18h", 0.1637, 0.8363, 0.0673]]}}, "values": {"formation_energy_eV_per_atom": -0.405, "energy_above_hull_meV_per_atom": 122, "cohesive_energy_eV_per_atom": 3.76, "band_gap_eV": 0.11, "gap_is_direct": false, "least_direct_gap_eV": 0.29, "density_g_per_cm3": 6.37, "volume_Å3_per_atom": 11.09, "magnetic_order": "antiferromagnetic", "kind_of_order_is_decided_in_this_method": true, "net_moment_μB_per_formula_unit": 0.0, "dimensions_of_bonding": 2, "is_polar": false, "nearest_neighbours_Å": {"Cu–O": 1.89, "Pd–O": 1.99}, "neighbours": {"Cu": "6 O (4 at 1.89 and 2 at 2.08 Å) [CuO₆ octahedron, angles 81 to 99°]", "Pd1": "6 O (2 at 2.00 and 4 at 2.01 Å) [PdO₆ octahedron, angles 77 to 103°]", "Pd2": "6 O (4 at 1.99 and 2 at 2.00 Å) [PdO₆ octahedron, angles 81 to 99°]", "O1": "2 Pd at 1.99 Å and 1 Cu at 2.08 Å", "O2": "3 Pd at 2.00 Å", "O3": "1 Cu at 1.89 Å and 2 Pd at 1.99 and 2.01 Å"}, "shortest_distances_of_other_pairs_Å": {"Cu–Pd": 2.99, "Pd–Pd": 2.99}, "lowest_mixture_of_other_formulas": [{"formula": "CuPd3O6", "space_group": "Cmmm", "share_of_atoms": 0.833, "formation_energy_eV_per_atom": -0.618, "structure_is_from": "OQMD"}, {"formula": "O2", "space_group": "C2/m", "share_of_atoms": 0.167, "formation_energy_eV_per_atom": -0.068, "structure_is_from": "the Materials Project"}], "energy_above_that_mixture_meV_per_atom": 122}, "notes_on_the_results": {"notes": ["The crystal's relaxation began in space group R-3m with 12 atoms in the primitive cell, and didn't keep that symmetry.", "Through its 6 O, Cu shares edges with 6 Pd. Through its 6 O, each Pd shares edges with 2 Cu and 4 Pd.", "The strongest bonds, judged by their lengths, form layers, and the shortest contact between those is O–O at 2.86 Å.", "Against the structure on which the magnetic orders were first compared, the lowest one's relaxation shifts atoms by up to 0.12 Å."]}, "run_times": {"relaxation_and_ground_state": ["The learned potential PET-MAD, first guess at the structure, which DFT may not use (12 atoms): 15 s on 4 vCPUs (AMD EPYC).", "r²SCAN+rVV10 single point, 13 runs (12 atoms): from 8 s (80 k-points, spin-polarised, light settings) to 14 s (128 k-points, spin-polarised, light settings) on 4 vCPUs (AMD EPYC), summing to 2.4 min.", "r²SCAN+rVV10 single point, 15 runs (spin-polarised, light settings): from 5 s (12 atoms, 175 k-points) to 35 s (48 atoms, 64 k-points) on 16 vCPUs (AMD EPYC), summing to 2.9 min.", "r²SCAN+rVV10 relaxation, 7 runs (spin-polarised): from 12 s (12 atoms, 676 k-points, 2 steps) to 6.3 min (48 atoms, 192 k-points, 11 steps) on 16 vCPUs (AMD EPYC), summing to 17 min.", "r²SCAN+rVV10 single point with band energies, 3 runs (24 atoms, 384 k-points, spin-polarised): from 47 s (bands at 29 k-points) to 68 s (bands at 162 k-points) on 16 vCPUs (AMD EPYC), summing to 2.9 min.", "Together these used 6.2 vCPU-hours."]}}